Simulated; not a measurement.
{"title": "Si₂H₆(g) + H* → SiH₃* + SiH₄(g), at a surface Si atom that is rebonded to a step on H-covered Si(001)-2×1 with rebonded SB steps", "sort": "exchange with a surface group", "process": "epitaxy on Si from the vapour, or its doping, pretreatment or contamination", "equation": "Si₂H₆(g) + H* → SiH₃* + SiH₄(g)", "surface": "H-covered Si(001)-2×1 with rebonded SB steps: a strip of the top layer, three dimers long, that repeats every eight surface spacings. The steps cross its dimer rows, and the lower terrace's first atoms are bonded to their edges. Each dangling bond bears H. The site is a surface Si atom that is rebonded to a step. In the equation, * marks a group on the surface.", "molecules": ["disilane"], "series": [{"series": "exchange with a surface group, as the face changes (reaction: Si₂H₆(g) + H* → SiH₃* + SiH₄(g); crystal: Si; cover of the other sites: H)", "what_changes": "the face", "here": "(001)-2×1 with rebonded SB steps, at a surface Si atom that is rebonded to a step"}, {"series": "exchange with a surface group, as the reaction changes (crystal: Si; face: (001)-2×1 with rebonded SB steps; cover of the other sites: H; at a surface Si atom that is rebonded to a step)", "what_changes": "the reaction", "here": "Si₂H₆(g) + H* → SiH₃* + SiH₄(g)"}], "method": {"slab": "The slab has 7 atomic layers, and was built at the bulk's r²SCAN+rVV10 lattice constants. Its lowest two layers are held, as is the underside's ending of H. The top's reconstruction and cover were chosen, and weren't tested against others. For this record DFT relaxed all but the 128 held atoms of the slab's 296 (Si₂₀₄H₉₂), in a periodic cell of 15.37 by 30.75 Å at 90° (4.73 nm²) that is 25 Å high.", "dft": "Plane-wave PAW DFT in our DFT code, with a cutoff of 510 eV (around which the plane waves fade out), the single k-point (0.25, 0.25), Gaussian smearing of 0.02 eV and a dipole correction. Each gas is one molecule in a box, at the same cutoff. Structures were converged on r²SCAN+rVV10's own forces, to 0.03 eV/Å unless a doubt says otherwise, by our optimiser, in which a learned potential only chooses the next point. Each energy is then a single point with a search for lower electronic states, magnetic ones included. The values in HSE06-D3(BJ), rev-vdW-DF2, RPBE and ωB97M-V are such single points on r²SCAN+rVV10's structures, and not those methods' own minima or saddles. RPBE has no dispersion term, so can put a state that dispersion binds, as it does a large adsorbed molecule, far too high.", "search": "Paths were searched with the potential PET-MAD (PET-MAD-S 1.6, learned from r²SCAN without spin), with D3(BJ) added. From 2 choices of reacting atoms it relaxed 112 poses with the bonds half made, tried to climb from 16 of them to saddles, and drove the bonds from 10 other starts, and found 6 paths, repeats included. The choices were of these sorts: the two bonds swap partners; the molecule's Si atom gives one of its own H atoms to the leaving group, and takes the surface's. 3 of the lowest paths were then tried in DFT. The record gives one that runs downhill from the gas if there is one, and otherwise the lowest, preferring those without side reactions. Each saddle has a negative curvature in DFT, and was followed down on both sides. A lower path, or another reaction altogether, may exist. Any barrier between the gas and the path's start wasn't searched for in DFT.", "clusters": "A value “on a cluster” is the slab's in ωB97M-V, plus the named method's less ωB97M-V's on H16Si6, which is cut from each structure around the reacting atoms, with H on its 9 cut bonds. A gas is its own cluster. Those runs are our DFT code's, all-electron and scalar-relativistic, with the functionals in x2c-TZVPPall with added diffuse functions, and with no counterpoise correction. CCSD(T) is on restricted Hartree–Fock orbitals, with a frozen core and frozen natural orbitals, in x2c-TZVPPall, and MP2 adds the step to x2c-QZVPPall with diffuse functions, without extrapolating. Whatever the cluster leaves out, such as most of a molecule's binding by dispersion, stays the hybrid's. As a test of the cut, the change from r²SCAN+rVV10 to ωB97M-V in the barrier differs by 0.05 eV between cluster and slab, or 3% of that value.", "zero_point_terms": "They are harmonic, from the vibrations of 13 atoms at and around the reacting bonds, with all the others held. Each is for r²SCAN+rVV10's own states, and needn't suit a method whose value is between others.", "warnings": "The optimiser's points go through the program's interface for dynamics, which can warn of a trajectory's energy whenever the search jumps to an unrelated structure. A real change of electronic state at a given structure shows against its single point, and is then listed as a doubt."}, "known_errors": ["This sort of step hasn't been checked against measurements. Where 17 of our saddles' energies from the gas were set against experiments, mostly for small molecules on silicon and metals, r²SCAN+rVV10 was off by 0.38 eV on average (70% of their mean size), and too low in 16. On the same structures the error was 0.30 eV (55%) in rev-vdW-DF2, 0.28 eV (51%) in RPBE.", "In 94 random steps of this kind, a second search with two to four times the tries found a path more than 0.1 eV lower, or one with no barrier, in 6, where barriers averaged 1.0 eV. Six slower ones hadn't ended, and neither search can find a mechanism that wasn't among its routes.", "On our structures, mostly of non-metals, VASP's single points repeated 133 of r²SCAN+rVV10's barriers to 0.008 eV on average (1% of their mean size), and 159 reaction energies to 0.012 eV (1%). A finer k-mesh moved such values by under 0.01 eV on average (under 1%), and by 0.17 eV at most.", "Energies are electronic ones, extrapolated to no smearing, with no zero-point, thermal or entropy terms and no spin–orbit coupling. They hold for this slab and coverage, and the slab's size wasn't varied for this case."], "reacting_bonds": {"site_and_mechanism": "the molecule's Si atom gives one of its own H atoms to the leaving group, and takes the surface's", "bonds_to_form": ["Si297–Si23", "Si297–H295", "H302–Si298"], "bonds_to_break": ["Si297–Si298", "Si297–H302", "Si23–H295"]}, "outcome": "One saddle was found on the path.", "values": [{"quantity": "barrier", "definition": "The energy of the saddle less that of the adsorbed complex. The path itself starts 0.04 eV above the latter, and no barrier between those two was calculated.", "eV": {"r²SCAN+rVV10": 1.84, "CCSD(T) on a cluster": 2.03, "HSE06-D3(BJ)": 1.88, "rev-vdW-DF2": 1.75, "RPBE": 1.59, "ωB97M-V": 1.92}, "agreement": "The slab's 4 methods with dispersion span 0.17 eV, or 9% of r²SCAN+rVV10's value.", "zero_point_term_to_add_eV": {"r²SCAN+rVV10": -0.05}}, {"quantity": "saddle's energy from the gas", "definition": "The energy of the saddle less that of the reactants apart. It's negative where the saddle lies below the gas's level.", "eV": {"r²SCAN+rVV10": 1.46, "CCSD(T) on a cluster": 1.5, "HSE06-D3(BJ)": 1.31, "rev-vdW-DF2": 1.35, "RPBE": 1.94, "ωB97M-V": 1.39}, "agreement": "The slab's 4 methods with dispersion agree on the sign, and span 0.15 eV, or 10% of r²SCAN+rVV10's value. RPBE, without dispersion, has the same sign as r²SCAN+rVV10.", "zero_point_term_to_add_eV": {"r²SCAN+rVV10": -0.01}}, {"quantity": "reverse barrier", "definition": "The energy of the saddle less that of the path's end.", "eV": {"r²SCAN+rVV10": 1.95, "CCSD(T) on a cluster": 2.11, "HSE06-D3(BJ)": 1.98, "rev-vdW-DF2": 1.88, "RPBE": 1.92, "ωB97M-V": 1.99}, "agreement": "The slab's 4 methods with dispersion span 0.11 eV, or 6% of r²SCAN+rVV10's value.", "zero_point_term_to_add_eV": {"r²SCAN+rVV10": -0.04}}, {"quantity": "largest rise", "definition": "Each method's own largest rise from one state to a later one, between the reactants and the products, among the states that it calculated. In r²SCAN+rVV10 it's from the adsorbed complex to the saddle.", "eV": {"r²SCAN+rVV10": 1.84, "CCSD(T) on a cluster": 2.03, "HSE06-D3(BJ)": 1.88, "rev-vdW-DF2": 1.75, "RPBE": 1.94, "ωB97M-V": 1.92}, "agreement": "The slab's 4 methods with dispersion span 0.17 eV, or 9% of r²SCAN+rVV10's value.", "zero_point_term_to_add_eV": {"r²SCAN+rVV10": -0.05}}, {"quantity": "adsorption energy", "definition": "The energy of the adsorbed complex less that of the reactants apart. It's negative where the gas binds, before it reacts. Only places near the reacting sites were searched.", "eV": {"r²SCAN+rVV10": -0.37, "CCSD(T) on a cluster": -0.53, "HSE06-D3(BJ)": -0.56, "rev-vdW-DF2": -0.39, "RPBE": 0.35, "ωB97M-V": -0.53}, "agreement": "The slab's 4 methods with dispersion agree on the sign, and span 0.19 eV, or 51% of r²SCAN+rVV10's value. RPBE, without dispersion, has the opposite sign to r²SCAN+rVV10.", "zero_point_term_to_add_eV": {"r²SCAN+rVV10": 0.03}}, {"quantity": "reaction energy", "definition": "The energy of the products apart less that of the reactants apart. It's negative where the step releases energy. The surface after was relaxed from this path's end, and may not be in its lowest form.", "eV": {"r²SCAN+rVV10": -0.28, "CCSD(T) on a cluster": -0.33, "HSE06-D3(BJ)": -0.38, "rev-vdW-DF2": -0.32, "RPBE": -0.11, "ωB97M-V": -0.32}, "agreement": "The slab's 4 methods with dispersion agree on the sign, and span 0.10 eV, or 36% of r²SCAN+rVV10's value. RPBE, without dispersion, has the same sign as r²SCAN+rVV10.", "zero_point_term_to_add_eV": {"r²SCAN+rVV10": -0.01}}, {"quantity": "reaction energy before anything leaves", "definition": "The energy of the path's end less that of the reactants apart.", "eV": {"r²SCAN+rVV10": -0.49, "CCSD(T) on a cluster": -0.61, "HSE06-D3(BJ)": -0.67, "rev-vdW-DF2": -0.53, "RPBE": 0.02, "ωB97M-V": -0.6}, "agreement": "The slab's 4 methods with dispersion agree on the sign, and span 0.18 eV, or 37% of r²SCAN+rVV10's value.", "zero_point_term_to_add_eV": {"r²SCAN+rVV10": 0.02}}, {"quantity": "desorption energy of what leaves", "definition": "The energy of the products apart less that of the path's end. It includes the surface's relaxation afterwards, and no barrier to it was searched for.", "eV": {"r²SCAN+rVV10": 0.21, "CCSD(T) on a cluster": 0.28, "HSE06-D3(BJ)": 0.29, "rev-vdW-DF2": 0.21, "RPBE": -0.13, "ωB97M-V": 0.28}, "agreement": "The slab's 4 methods with dispersion agree on the sign, and span 0.08 eV, or 38% of r²SCAN+rVV10's value. RPBE, without dispersion, has the opposite sign to r²SCAN+rVV10.", "zero_point_term_to_add_eV": {"r²SCAN+rVV10": -0.03}}], "rate_constants": {"about": "log₁₀ of rates in s⁻¹ over one saddle at one site, by harmonic transition-state theory. Each takes its method's energies, and r²SCAN+rVV10's quantum vibrations of the atoms that the zero-point terms cover, with those under 50 cm⁻¹ raised to that. The spread is that of the methods with dispersion. It isn't the whole error, since tunnelling, other paths, anharmonic motion and the other atoms' entropy are left out. None is given where a barrier is too low for the theory, or from a molecule that the method binds by under 3kT. They haven't been checked against measurements, and aren't rates of growth or etching.", "tables": [{"of": "From the gas over the saddle. It's for a free site and an ideal gas at 1 Torr, and holds while adsorbed molecules mostly desorb again. None is given where they would mostly fill the site.", "rates": [{"celsius": 400, "log10_per_second": {"r²SCAN+rVV10": -8.7, "CCSD(T) on a cluster": -8.9, "HSE06-D3(BJ)": -7.6, "rev-vdW-DF2": -7.9, "RPBE": -12.2, "ωB97M-V": -8.2}, "spread_in_decades": 1.3}, {"celsius": 600, "log10_per_second": {"r²SCAN+rVV10": -6.0, "CCSD(T) on a cluster": -6.2, "HSE06-D3(BJ)": -5.1, "rev-vdW-DF2": -5.4, "RPBE": -8.7, "ωB97M-V": -5.6}, "spread_in_decades": 1.1}, {"celsius": 800, "log10_per_second": {"r²SCAN+rVV10": -4.3, "CCSD(T) on a cluster": -4.5, "HSE06-D3(BJ)": -3.6, "rev-vdW-DF2": -3.8, "RPBE": -6.5, "ωB97M-V": -4.0}, "spread_in_decades": 0.9}, {"celsius": 1000, "log10_per_second": {"r²SCAN+rVV10": -3.1, "CCSD(T) on a cluster": -3.2, "HSE06-D3(BJ)": -2.5, "rev-vdW-DF2": -2.7, "RPBE": -5.0, "ωB97M-V": -2.8}, "spread_in_decades": 0.7}]}, {"of": "From the adsorbed complex over the saddle. The molecule can desorb instead, so this doesn't rank gases by how readily they react.", "rates": [{"celsius": 400, "log10_per_second": {"r²SCAN+rVV10": -0.7, "CCSD(T) on a cluster": -2.1, "HSE06-D3(BJ)": -1.0, "rev-vdW-DF2": 0.0, "RPBE": null, "ωB97M-V": -1.3}, "spread_in_decades": 2.1}, {"celsius": 600, "log10_per_second": {"r²SCAN+rVV10": 2.4, "CCSD(T) on a cluster": 1.3, "HSE06-D3(BJ)": 2.2, "rev-vdW-DF2": 2.9, "RPBE": null, "ωB97M-V": 1.9}, "spread_in_decades": 1.6}, {"celsius": 800, "log10_per_second": {"r²SCAN+rVV10": 4.4, "CCSD(T) on a cluster": 3.5, "HSE06-D3(BJ)": 4.2, "rev-vdW-DF2": 4.8, "RPBE": null, "ωB97M-V": 3.9}, "spread_in_decades": 1.3}, {"celsius": 1000, "log10_per_second": {"r²SCAN+rVV10": 5.7, "CCSD(T) on a cluster": 4.9, "HSE06-D3(BJ)": 5.5, "rev-vdW-DF2": 6.0, "RPBE": null, "ωB97M-V": 5.3}, "spread_in_decades": 1.1}]}, {"of": "Backwards from the path's end over the saddle. The molecule can desorb instead, so this doesn't rank gases by how readily they react.", "rates": [{"celsius": 400, "log10_per_second": {"r²SCAN+rVV10": null, "CCSD(T) on a cluster": -4.1, "HSE06-D3(BJ)": -3.1, "rev-vdW-DF2": -2.4, "RPBE": null, "ωB97M-V": -3.2}}, {"celsius": 600, "log10_per_second": {"r²SCAN+rVV10": null, "CCSD(T) on a cluster": -0.5, "HSE06-D3(BJ)": 0.2, "rev-vdW-DF2": null, "RPBE": null, "ωB97M-V": 0.2}}]}]}, "notes": ["Where two minima follow each other on the path, the saddle between them wasn't located. They can differ in conformation or in bonding."], "states": {"about": "All of these are r²SCAN+rVV10's, unless a key names another method. An atom's number is its place in the cell, and a bonded neighbour is any atom within about 1.3 times the sum of the covalent radii, which at a saddle can be a mere contact. Energies count from the surface before the step, with any arriving gas far away. An imaginary wavenumber is from DFT's curvature along a direction that the optimiser's model gave, so its size is a lower limit. Stiff vibrations are the harmonic ones above 1300 cm⁻¹, of the atoms around the reacting bonds alone. Bader's charges are left out where their basins were doubtful, and on a slab with covalent bonds between like atoms, where their signs can mislead. Löwdin's are on another scale, and are too positive by the electrons that their orbitals miss, as their mean shows. A slab's gap and edges are those of the whole thin slab at its k-points, surface states and underside included, so they aren't the material's own. Those points omit Γ, so they can overstate even the slab's gap, and serve only to compare states. Where a molecule has no bound empty level, its LUMO is a state of its box. The dipole is the whole cell's, and is positive where its positive end is on top.", "in_order": [{"state": "the surface before the step", "is": "a minimum", "lengths_Å": {"Si23–H295": 1.49}, "stiff_vibrations_per_cm": [2156], "bonded_neighbours_Å": {"Si23": "H295 1.49, Si55 2.38, Si54 2.40, Si27 2.50", "H295": "Si23 1.49"}, "loewdin_charges_e": {"Si23": 0.17, "H295": -0.04, "mean of all atoms": 0.04}, "gap_eV": {"r²SCAN+rVV10": 1.42, "HSE06-D3(BJ)": 1.85}, "band_edges_from_the_vacuum_eV": {"r²SCAN+rVV10": {"highest_filled": -5.29, "lowest_empty": -3.87}, "HSE06-D3(BJ)": {"highest_filled": -5.52, "lowest_empty": -3.67}}, "dipole_e_Å": 0.47}, {"state": "the arriving gas", "is": "a molecule of Si₂H₆", "lengths_Å": {"H302–Si298": 3.17, "Si297–Si298": 2.34, "Si297–H302": 1.48}, "stiff_vibrations_per_cm": [2209, 2214, 2215, 2216, 2224, 2225], "bonded_neighbours_Å": {"Si297": "H302 1.48, H303 1.48, H304 1.48, Si298 2.34", "Si298": "H301 1.48, H300 1.48, H299 1.48, Si297 2.34", "H302": "Si297 1.48"}, "loewdin_charges_e": {"Si297": 0.4, "Si298": 0.4, "H302": -0.07, "mean of all atoms": 0.05}, "homo_lumo_gap_eV": {"r²SCAN+rVV10": 7.19, "HSE06-D3(BJ)": 7.45}}, {"state": "the adsorbed complex", "is": "a minimum off the path, the lowest that was found with the gas whole, which may lie at another site", "energy_eV": -0.37, "lengths_Å": {"H302–Si298": 3.19, "Si297–Si298": 2.35, "Si297–H302": 1.49, "Si297–H288": 2.86, "Si298–H288": 2.87}, "stiff_vibrations_per_cm": [2159, 2179, 2188, 2204, 2210, 2211, 2217], "bonded_neighbours_Å": {"H288": "Si20 1.50", "Si297": "H304 1.49, H303 1.49, H302 1.49, Si298 2.35", "Si298": "H300 1.49, H301 1.49, H299 1.49, Si297 2.35", "H302": "Si297 1.49"}, "loewdin_charges_e": {"H288": -0.07, "Si297": 0.37, "Si298": 0.37, "H302": -0.1, "mean of all atoms": 0.04}, "gap_eV": {"r²SCAN+rVV10": 1.42, "HSE06-D3(BJ)": 1.85}, "dipole_e_Å": 0.47}, {"state": "the path's start", "is": "a minimum", "energy_eV": -0.33, "lengths_Å": {"Si297–Si23": 4.72, "Si297–H295": 4.03, "H302–Si298": 3.16, "Si297–Si298": 2.34, "Si297–H302": 1.49, "Si23–H295": 1.49}}, {"state": "intermediate 1", "is": "a minimum", "energy_eV": -0.33, "lengths_Å": {"Si297–Si23": 4.63, "Si297–H295": 3.89, "H302–Si298": 3.18, "Si297–Si298": 2.35, "Si297–H302": 1.49, "Si23–H295": 1.49}}, {"state": "the saddle", "is": "a saddle", "energy_eV": 1.46, "lengths_Å": {"Si297–Si23": 3.36, "Si297–H295": 2.54, "H302–Si298": 1.65, "Si297–Si298": 2.45, "Si297–H302": 1.7, "Si23–H295": 1.5}, "angles_deg": {"Si298–Si297–Si23": 150, "H302–Si297–Si23": 167, "H295–Si23–Si297": 45, "Si298–Si297–H295": 174, "H302–Si297–H295": 143, "Si23–H295–Si297": 110, "Si297–Si298–H302": 44, "Si297–H302–Si298": 94}, "imaginary_wavenumber_per_cm": 47, "stiff_vibrations_per_cm": [1401, 1482, 2123, 2135, 2152, 2160, 2207, 2259], "bonded_neighbours_Å": {"Si23": "H295 1.50, Si55 2.38, Si54 2.40, Si27 2.50", "H295": "Si23 1.50", "Si297": "H304 1.50, H303 1.50, H302 1.70, Si298 2.45", "Si298": "H301 1.48, H299 1.48, H300 1.49, H302 1.65, Si297 2.45", "H302": "Si298 1.65, Si297 1.70"}, "loewdin_charges_e": {"Si23": 0.17, "H295": -0.05, "Si297": 0.09, "Si298": 0.59, "H302": 0.03, "mean of all atoms": 0.04}, "gap_eV": {"r²SCAN+rVV10": 1.41, "HSE06-D3(BJ)": 1.84}, "dipole_e_Å": 0.54}, {"state": "the path's end", "is": "a minimum", "energy_eV": -0.49, "lengths_Å": {"Si297–Si23": 2.34, "Si297–H295": 1.49, "H302–Si298": 1.48, "Si297–Si298": 5.24, "Si297–H302": 5.02, "Si23–H295": 3.18}, "stiff_vibrations_per_cm": [2193, 2204, 2206, 2209, 2231, 2236, 2238], "bonded_neighbours_Å": {"Si23": "Si297 2.34, Si55 2.39, Si54 2.40, Si27 2.51", "H295": "Si297 1.49", "Si297": "H295 1.49, H303 1.49, H304 1.49, Si23 2.34", "Si298": "H302 1.48, H300 1.48, H301 1.48, H299 1.49", "H302": "Si298 1.48"}, "loewdin_charges_e": {"Si23": 0.03, "H295": -0.07, "Si297": 0.41, "Si298": 0.54, "H302": -0.07, "mean of all atoms": 0.04}, "gap_eV": {"r²SCAN+rVV10": 1.43, "HSE06-D3(BJ)": 1.86}, "dipole_e_Å": 0.48}, {"state": "the surface after the step", "is": "a minimum", "lengths_Å": {"Si297–Si23": 2.34, "Si297–H295": 1.49, "Si23–H295": 3.18}, "stiff_vibrations_per_cm": [2194, 2206, 2210], "bonded_neighbours_Å": {"Si23": "Si297 2.34, Si55 2.39, Si54 2.40, Si27 2.51", "H295": "Si297 1.49", "Si297": "H295 1.49, H303 1.49, H304 1.49, Si23 2.34"}, "loewdin_charges_e": {"Si23": 0.03, "H295": -0.07, "Si297": 0.41, "mean of all atoms": 0.04}, "gap_eV": {"r²SCAN+rVV10": 1.42, "HSE06-D3(BJ)": 1.85}, "band_edges_from_the_vacuum_eV": {"r²SCAN+rVV10": {"highest_filled": -5.29, "lowest_empty": -3.87}, "HSE06-D3(BJ)": {"highest_filled": -5.53, "lowest_empty": -3.67}}, "dipole_e_Å": 0.46}, {"state": "the leaving gas", "is": "a molecule of SiH₄", "lengths_Å": {"H302–Si298": 1.48}, "stiff_vibrations_per_cm": [2237, 2242, 2242, 2243], "bonded_neighbours_Å": {"Si298": "H300 1.48, H301 1.48, H302 1.48, H299 1.48", "H302": "Si298 1.48"}, "loewdin_charges_e": {"Si298": 0.56, "H302": -0.08, "mean of all atoms": 0.05}, "homo_lumo_gap_eV": {"r²SCAN+rVV10": 8.81, "HSE06-D3(BJ)": 9.02}}]}, "structures": {"about": "Positions in Å of the reacting groups and the atoms that hold them, with the vacuum along +z. The slab is periodic in its plane, so two bonded atoms may be printed a cell apart. The minima and saddles are r²SCAN+rVV10's.", "the path's start": "Si23 7.71 10.63 13.74; Si27 7.75 13.13 13.57; Si54 5.77 9.88 12.56; Si55 9.61 9.85 12.52; H295 7.74 10.14 15.15; Si297 5.19 12.38 17.32; Si298 2.89 11.96 17.51; H299 2.13 12.46 16.33; H300 2.65 10.50 17.64; H301 2.36 12.64 18.72; H302 5.93 11.47 18.22; H303 5.51 13.78 17.69; H304 5.67 12.14 15.93", "the saddle": "Si23 7.73 10.64 13.71; Si27 7.75 13.13 13.57; Si54 5.76 9.88 12.58; Si55 9.62 9.84 12.50; H295 7.82 10.12 15.11; Si297 6.28 11.43 16.64; Si298 4.62 12.70 17.90; H299 3.44 12.45 17.03; H300 4.13 12.56 19.31; H301 5.24 14.03 17.78; H302 5.72 11.52 18.24; H303 7.60 11.67 17.30; H304 6.03 9.98 16.88", "the path's end": "Si23 7.71 10.63 13.75; Si27 7.75 13.13 13.56; Si54 5.77 9.88 12.55; Si55 9.61 9.85 12.52; H295 8.87 10.40 16.70; Si297 7.72 9.84 15.94; Si298 3.26 12.12 17.48; H299 2.20 12.33 16.47; H300 3.04 13.04 18.62; H301 4.58 12.39 16.87; H302 3.21 10.72 17.96; H303 6.47 10.22 16.64; H304 7.83 8.35 15.94"}, "run_times": ["relaxations with the learned potential PET-MAD and D3(BJ) (296 atoms): 41 s on 8 vCPUs (AMD EPYC).", "search for the step's paths with the learned potential PET-MAD and D3(BJ) (304 atoms): 8,992 s on 16 vCPUs (AMD EPYC).", "r²SCAN+rVV10 relaxation in our DFT code, with the learned potential PET-MAD choosing the steps, 5 runs (296 to 304 atoms): 129 to 402 s each on 16 vCPUs (AMD EPYC).", "a run of our DFT code that needed more memory, 11 runs (296 to 304 atoms): 168 to 327 s each on 16 vCPUs (AMD EPYC, Intel Xeon).", "r²SCAN+rVV10 single point in our DFT code, with a search for lower electronic states, 9 runs (296 to 304 atoms): 204 to 353 s each on 32 vCPUs (AMD EPYC, Intel Xeon).", "r²SCAN+rVV10 relaxation of a molecule in our DFT code, with the learned potential PET-MAD choosing the steps, 2 runs (5 to 8 atoms): 16 to 25 s each on 8 vCPUs (AMD EPYC, Intel Xeon).", "r²SCAN+rVV10 single point of a molecule in our DFT code, with a search for lower electronic states, 2 runs (5 to 8 atoms): 25 to 36 s each on 8 vCPUs (AMD EPYC).", "r²SCAN+rVV10 search for saddles and their ends in our DFT code, with the learned potential PET-MAD choosing the steps (304 atoms): 9,390 s on 16 vCPUs (Intel Xeon).", "rev-vdW-DF2 single point of a molecule in our DFT code, with a search for lower electronic states, 2 runs (5 to 8 atoms): 11 to 21 s each on 8 vCPUs (AMD EPYC).", "RPBE single point of a molecule in our DFT code, with a search for lower electronic states, 2 runs (5 to 8 atoms): 6 to 13 s each on 8 vCPUs (AMD EPYC).", "HSE06-D3(BJ) single point of a molecule in our DFT code, with a search for lower electronic states, 2 runs (5 to 8 atoms): 13 to 21 s each on 8 vCPUs (AMD EPYC).", "ωB97M-V single point of a molecule in our DFT code, with a search for lower electronic states, 2 runs (5 to 8 atoms): 54 to 72 s each on 8 vCPUs (AMD EPYC).", "rev-vdW-DF2 single point in our DFT code, with a search for lower electronic states (296 atoms): 148 s on 32 vCPUs (AMD EPYC).", "RPBE single point in our DFT code, with a search for lower electronic states (296 atoms): 235 s on 16 vCPUs (AMD EPYC).", "HSE06-D3(BJ) single point in our DFT code, with a search for lower electronic states (296 atoms): 47 s on one H200.", "ωB97M-V single point in our DFT code, with a search for lower electronic states (296 atoms): 210 s on one H200.", "rev-vdW-DF2 single points on 4 structures in our DFT code, with a search for lower electronic states (304 atoms): 745 s on 32 vCPUs (AMD EPYC).", "RPBE single points on 4 structures in our DFT code, with a search for lower electronic states (304 atoms): 1,197 s on 16 vCPUs (Intel Xeon).", "HSE06-D3(BJ) single points on 4 structures in our DFT code, with a search for lower electronic states (304 atoms): 181 s on one H200.", "ωB97M-V single points on 4 structures in our DFT code, with a search for lower electronic states (304 atoms): 832 s on one H200.", "r²SCAN+rVV10 force constants by finite differences in our DFT code, 5 runs (296 to 304 atoms): 1,443 to 4,820 s each on 16 vCPUs (AMD EPYC, Intel Xeon).", "r²SCAN+rVV10 force constants by finite differences in our DFT code, 2 runs (5 to 8 atoms): 80 to 112 s each on 8 vCPUs (AMD EPYC).", "single points of a molecule or a capped cluster in HSE06-D3(BJ), ωB97M-V, r²SCAN+rVV10, in a triple-zeta basis, in our DFT code, 7 runs (5 to 22 atoms): 5 to 21 s each on 8 vCPUs (AMD EPYC).", "CCSD(T) of a molecule or a capped cluster in a triple-zeta basis, with MP2 in a quadruple-zeta one, in our DFT code, 4 runs (5 to 17 atoms): 6 to 140 s each on 8 vCPUs (AMD EPYC, Intel Xeon).", "CCSD(T) of a molecule or a capped cluster in a triple-zeta basis, with MP2 in a quadruple-zeta one, in our DFT code, 3 runs (22 atoms): 64 to 120 s each on 16 vCPUs (AMD EPYC)."]}